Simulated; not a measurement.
{"material": "amorphous Al₅₅La₃₂Si₁₃ oxide", "family": "amorphous high-κ oxides", "design": {"base": "Al", "second": "Si", "second_percent": 13, "third": "La", "third_percent": 32, "fourth": null, "fourth_percent": 0, "nitrogen": 0}, "nominal_atomic_percent": {"Al": 21.44, "La": 12.48, "O": 61.01, "Si": 5.07}, "method": "One cell of this glass, which learned potentials quenched from the melt and DFT then relaxed. One cell's values scatter about the glass's. Springs kept the hot anions from pairing. So fast a quench leaves more disorder than a real glass has, and the composition may really crystallise or unmix. VASP then calculated the cells in r²SCAN+rVV10 at one k-point, without spin. A cell counts as relaxed if no force is over 0.15 eV/Å. A learned potential proposes how the ions follow a strain or a field, and directions in which it slides are pinned. That can leave one cell's modulus a fifth too high. The moduli are Voigt's averages, an upper bound. Neighbours are counted within 1.32 times the cation's usual distance to its three nearest anions, and their means are over the cations. The mean bond length averages each kind of bond's median. The formation energy is from the elements' crystals and molecules, whose runs had their own cutoff and k-meshes, with no correction. The electrons' responses are plain r²SCAN's. The spectrum is of independent electrons on a finer mesh, with the empty bands raised by HSE06's shift. Tauc's line is fitted where α is 30,000 to 200,000 per cm, and no gap is given where it ends well below the cells' lowest transitions. The index is at 633 nm, from ε∞ in a finite field, with that spectrum's dispersion.", "check_against_measurements": {"summary": "Against measurements on dense films and bulk glasses of oxides and oxynitrides, this method's mean error, and its root-mean-square error in a change, were: density 1% low and 5% (45 cases); Young's modulus 18% low and 21% (29 cases); index 1% high and 3% (34 cases); dielectric constant κ 3% low and 37% (76 cases); Tauc gap 13% low and 23% (31 cases, and 1 with no value). Over amorphous materials of all sorts, they were 1% high and 2% for 50 bond lengths, and 1% high and 13% for 53 coordination numbers. No formation energy or thermal conductivity was compared.", "properties": {"density": {"bar": "met", "least_change_taken_as_resolved": "12%"}, "Young's modulus": {"bar": "missed, with an error in a change of 21% (23% among films), against a bar of 11% and 64% for predicting no change", "least_change_taken_as_resolved": "26%"}, "refractive index": {"bar": "missed, with an error in a change of 4.1% among films, against a bar of 3.5% and 19% for predicting no change", "least_change_taken_as_resolved": "7%"}, "dielectric constant κ": {"bar": "missed, with an error in a change of 37% (45% among films), against a bar of 15% and 90% for predicting no change", "least_change_taken_as_resolved": "57%"}, "Tauc gap": {"bar": "missed, with an error in a change of 23%, against a bar of 9% and 39% for predicting no change", "least_change_taken_as_resolved": "26%"}, "mean bond length": {"bar": "missed, with an error in a change of 2.7% among films, against a bar of 2% and 22% for predicting no change", "least_change_taken_as_resolved": "4%"}, "mean coordination number": {"bar": "missed, with an error in a change of 13% (15% among films), against a bar of 10% and 69% for predicting no change", "least_change_taken_as_resolved": "17%"}}}, "known_limit": "In the comparison with measurements, five of nine films with much La or Zr had a calculated κ of 1.6 to 1.8 times the measured one, though two of LaLuO₃ had a third too little. So a rise in κ that comes from adding either may not be real.", "atoms_in_the_cell": {"Al": 22, "La": 12, "O": 61, "Si": 5}, "density_g_per_cm3": 4.216, "youngs_modulus_gpa": 90.308, "mean_coordination": 5.0, "mean_bond_length_angstrom": 2.075, "formation_energy_ev_per_atom": -3.397, "static_dielectric_constant": 12.664, "refractive_index": 1.777, "tauc_gap_ev": 6.405, "bulk_modulus_gpa": 78.426, "shear_modulus_gpa": 34.519, "electronic_dielectric_constant": 3.102, "hse06_gap_between_levels_at_gamma_ev": 5.712, "failures": [], "structure_from_the_learned_potential": {"cubic_cell_side_angstrom": 11.008, "positions_angstrom": {"Al": [[5.753, 3.747, 10.742], [6.163, 5.534, 2.032], [2.19, 8.986, 1.197], [2.753, 6.68, 9.56], [8.585, 7.384, 4.128], [6.674, 2.179, 6.196], [5.114, 3.631, 4.186], [1.574, 0.971, 7.242], [9.507, 10.854, 1.091], [4.148, 1.051, 2.714], [1.498, 0.775, 0.966], [5.018, 7.672, 0.043], [8.611, 0.208, 7.806], [9.341, 5.337, 2.399], [9.719, 1.787, 5.738], [3.065, 2.02, 9.525], [9.175, 6.746, 7.614], [7.763, 4.02, 8.447], [2.687, 10.128, 9.466], [10.526, 4.189, 4.454], [5.352, 6.67, 4.793], [10.22, 8.61, 6.05]], "La": [[6.115, 0.218, 10.407], [6.778, 8.817, 6.923], [1.037, 0.035, 4.095], [8.089, 7.539, 11.001], [1.145, 7.231, 3.487], [0.442, 4.33, 7.967], [2.862, 3.899, 1.292], [10.713, 9.181, 9.176], [4.721, 4.852, 7.898], [7.775, 2.393, 2.345], [2.777, 7.885, 6.552], [5.322, 9.139, 2.969]], "O": [[10.797, 7.498, 7.461], [6.621, 4.741, 9.58], [4.452, 2.762, 2.846], [6.578, 2.724, 4.525], [0.94, 7.772, 1.029], [4.38, 0.086, 4.189], [1.777, 5.718, 10.699], [0.178, 1.063, 6.245], [9.993, 3.491, 5.941], [9.449, 0.785, 4.273], [9.122, 1.431, 0.357], [6.13, 8.889, 10.48], [10.065, 5.904, 4.119], [4.452, 6.549, 9.837], [7.723, 4.775, 1.746], [8.798, 7.383, 5.958], [5.223, 6.706, 6.552], [0.849, 8.809, 5.349], [2.62, 5.278, 3.129], [3.969, 7.656, 4.329], [1.995, 2.07, 10.928], [6.794, 7.574, 4.306], [3.867, 0.412, 9.487], [2.014, 9.349, 2.874], [10.873, 5.437, 1.461], [8.235, 1.418, 6.58], [3.803, 4.106, 5.31], [9.432, 9.844, 7.043], [7.09, 10.624, 8.349], [6.065, 7.146, 1.399], [8.144, 7.717, 8.608], [4.501, 9.68, 6.485], [5.219, 1.271, 6.475], [5.074, 0.064, 1.63], [9.845, 0.594, 9.011], [2.691, 0.52, 5.969], [9.467, 9.088, 4.231], [5.008, 4.703, 1.011], [8.25, 10.663, 2.351], [1.484, 10.606, 8.307], [9.627, 3.629, 3.064], [6.633, 3.666, 7.127], [6.442, 2.338, 0.461], [10.376, 6.826, 10.175], [2.494, 5.822, 8.062], [2.419, 1.178, 2.4], [1.872, 10.287, 0.049], [0.047, 0.227, 1.77], [2.124, 2.425, 8.081], [8.119, 2.458, 9.15], [10.611, 3.102, 9.66], [1.206, 3.601, 4.475], [5.637, 5.261, 3.718], [1.794, 5.928, 5.475], [7.142, 10.275, 4.748], [8.78, 7.08, 2.374], [9.3, 9.537, 11.007], [4.246, 3.272, 9.861], [9.115, 5.063, 8.011], [2.482, 8.387, 9.2], [3.758, 8.372, 0.982]], "Si": [[0.408, 6.405, 0.301], [8.519, 10.45, 3.972], [2.41, 4.676, 4.64], [4.273, 0.147, 5.832], [9.494, 1.971, 9.85]]}}, "structure_relaxed_by_dft": {"cubic_cell_side_angstrom": 10.998, "positions_angstrom": {"Al": [[5.747, 3.752, 10.733], [6.153, 5.528, 2.037], [2.179, 8.979, 1.182], [2.76, 6.672, 9.559], [8.576, 7.375, 4.114], [6.676, 2.174, 6.183], [5.112, 3.625, 4.188], [1.566, 0.978, 7.228], [9.49, 10.817, 1.101], [4.147, 1.055, 2.718], [1.494, 0.775, 0.966], [5.018, 7.666, 0.044], [8.619, 0.217, 7.786], [9.328, 5.33, 2.397], [9.716, 1.808, 5.721], [3.061, 2.023, 9.513], [9.166, 6.734, 7.592], [7.757, 4.011, 8.439], [2.676, 10.115, 9.449], [10.522, 4.205, 4.46], [5.345, 6.67, 4.788], [10.209, 8.601, 6.03]], "La": [[6.106, 0.23, 10.377], [6.777, 8.818, 6.908], [1.034, 0.032, 4.093], [8.082, 7.504, 10.975], [1.176, 7.224, 3.477], [0.442, 4.353, 8.014], [2.847, 3.893, 1.292], [10.689, 9.165, 9.151], [4.715, 4.84, 7.884], [7.768, 2.38, 2.338], [2.768, 7.874, 6.55], [5.289, 9.131, 2.957]], "O": [[10.788, 7.489, 7.442], [6.623, 4.743, 9.573], [4.444, 2.765, 2.846], [6.58, 2.714, 4.511], [0.935, 7.763, 1.026], [4.386, 0.088, 4.187], [1.787, 5.706, 10.694], [0.169, 1.061, 6.237], [10.009, 3.507, 5.953], [9.434, 0.798, 4.264], [9.086, 1.393, 0.357], [6.128, 8.892, 10.488], [10.054, 5.915, 4.112], [4.464, 6.551, 9.817], [7.714, 4.773, 1.731], [8.792, 7.37, 5.942], [5.201, 6.699, 6.548], [0.853, 8.799, 5.334], [2.645, 5.276, 3.127], [3.947, 7.647, 4.329], [2.002, 2.068, 10.92], [6.783, 7.578, 4.301], [3.852, 0.412, 9.464], [2.019, 9.341, 2.861], [10.869, 5.422, 1.469], [8.241, 1.433, 6.57], [3.799, 4.088, 5.315], [9.43, 9.836, 7.028], [7.101, 10.622, 8.335], [6.054, 7.143, 1.408], [8.145, 7.711, 8.593], [4.492, 9.678, 6.497], [5.213, 1.283, 6.473], [5.067, 0.063, 1.627], [9.849, 0.596, 9.002], [2.682, 0.53, 5.956], [9.46, 9.083, 4.231], [4.999, 4.702, 1.013], [8.231, 10.641, 2.357], [1.483, 10.587, 8.281], [9.6, 3.633, 3.084], [6.631, 3.661, 7.117], [6.436, 2.343, 0.463], [10.373, 6.792, 10.154], [2.491, 5.812, 8.063], [2.421, 1.17, 2.397], [1.861, 10.281, 0.041], [0.041, 0.23, 1.771], [2.109, 2.43, 8.078], [8.108, 2.448, 9.138], [10.59, 3.107, 9.705], [1.205, 3.586, 4.431], [5.638, 5.256, 3.726], [1.783, 5.905, 5.475], [7.139, 10.275, 4.773], [8.77, 7.075, 2.359], [9.304, 9.495, 0.006], [4.25, 3.268, 9.843], [9.107, 5.058, 8.012], [2.466, 8.374, 9.196], [3.741, 8.348, 0.968]], "Si": [[0.412, 6.389, 0.306], [8.51, 10.445, 3.978], [2.407, 4.658, 4.635], [4.266, 0.154, 5.83], [9.478, 1.962, 9.855]]}}, "run_times": ["melt and quench on the learned potential PET-MAD-S 1.6 (with VASP's single points, to correct its pressure), 6 runs (100 atoms): 5,742 to 7,911 s each on 4 vCPUs (AMD EPYC).", "r²SCAN+rVV10 relaxation in VASP, 6 runs (100 atoms): 354 to 880 s each on 16 vCPUs (AMD EPYC, Intel Xeon).", "r²SCAN response to a field in VASP, 4 runs (100 atoms): 1,136 to 1,348 s each on 16 vCPUs (AMD EPYC, Intel Xeon).", "r²SCAN+rVV10 force constants in VASP, 4 runs (100 atoms): 361 to 987 s each on 16 vCPUs (AMD EPYC).", "r²SCAN+rVV10 elastic constants in VASP, 6 runs (100 atoms): 1,123 to 2,108 s each on 16 vCPUs (AMD EPYC, Intel Xeon).", "HSE06 levels in VASP, 4 runs (100 atoms): 117 to 218 s each on 16 vCPUs (AMD EPYC, Intel Xeon).", "r²SCAN optical spectrum in VASP, 4 runs (100 atoms): 718 to 845 s each on 16 vCPUs (AMD EPYC, Intel Xeon).", "r²SCAN response to a field in VASP (again, by damped steps, as the Born charges had missed their sum rule) (100 atoms): 1,618 s on 16 vCPUs (AMD EPYC)."]}